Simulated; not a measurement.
{"formula": "Ca6Se5S", "space_group": "C2/m", "property": "band gap", "method": {"name": "HSE06, without phonons or spin–orbit coupling, but for the values that name the coupling", "program": "dft", "known_error": "In our tests on 150 semiconductors to which it gave 1 to 4 eV, HSE06 missed the measured gap by 0.3 eV on average, and was up to about 1 eV too narrow in ionic ones."}, "notes": ["HSE06's band edges were sought on its k-mesh, at points where the ground state's bands lie at or near their edges, and where its own levels pointed to a narrower gap. So a place that symmetry doesn't fix is usually taken from those bands, and is only rough.", "The change that spin–orbit coupling makes to the gap is from HSE06 made self-consistent with it.", "In our tests on 16 gaps under 4 eV, HSE06 with the coupling was 0.2 eV narrower than measured on average, and it can be 1 eV narrower in an ionic crystal.", "Coordinates of k are in the reciprocal axes of the conventional cell."], "structure": {"cell": {"a": 7.19, "b": 12.452, "c": 7.188, "beta": 109.48}, "sites": [["Ca", "4i", 0.2551, 0, 0.7468], ["Ca", "8j", 0.246, 0.3364, 0.7471], ["Se", "2a", 0, 0, 0], ["Se", "4g", 0, 0.3324, 0], ["Se", "4h", 0, 0.1667, 0.5], ["S", "2d", 0, 0.5, 0.5]], "relaxed_in": "r²SCAN+rVV10", "starting_structure": "a calculated one from the Alexandria database"}, "values": {"band_gap_eV": 3.01, "gap_type": "indirect", "valence_top_at": "Γ", "conduction_bottom_at": "zone-boundary point k = (0.5, 0.5, −0.5)", "least_direct_gap_eV": 3.73, "least_direct_gap_at": "near k = (0, 0.85, 0)", "band_gap_with_spin_orbit_eV": 2.88, "least_direct_gap_with_spin_orbit_eV": 3.62}, "ground_state": {"method": "r²SCAN+rVV10", "program": "dft", "energy_above_hull_meV_per_atom": 5, "band_gap_eV": 2.47, "magnetic_order": "none"}, "run_times": {"this_property": ["HSE06 single point with band energies, 2 runs (12 atoms): 24 s (18 k-points, bands at 4 k-points) and 37 s (36 k-points, bands at 2 k-points) on 16 vCPUs (AMD EPYC).", "r²SCAN+SOC single point with band energies (12 atoms, 3×3×3 k-mesh, with a search for the band edges over many further k-points): 13 s on 16 vCPUs (AMD EPYC).", "HSE06+SOC single point with band energies (12 atoms, 18 k-points, bands at 2 k-points): 95 s on 32 vCPUs (AMD EPYC).", "r²SCAN single point, 2 runs (12 atoms): 11 s (36 k-points) and 24 s (135 k-points) on 4 vCPUs (AMD EPYC).", "r²SCAN single point with band energies (12 atoms, 36 k-points, bands at 84 k-points): 16 s on 16 vCPUs (AMD EPYC).", "r²SCAN single point with band energies, 2 runs (12 atoms, 36 k-points): 19 s (bands at 23 k-points) and 24 s (bands at 34 k-points) on 4 vCPUs (AMD EPYC).", "Together these used 80 vCPU-minutes."]}}